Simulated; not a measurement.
{"formula": "Be4WO7", "space_group": "F-43m", "property": "spin–orbit splittings at the band edges", "method": {"name": "r²SCAN with spin–orbit coupling", "program": "dft", "known_error": "In our tests on 11 semiconductors with no atom heavier than tellurium, r²SCAN's split-off energies were typically 5% under the measured ones (in Carrier and Wei, arXiv:cond-mat/0403409), while its gaps are usually too narrow, and its spin splittings have had only one test against measurement (Sakano et al., arXiv:1205.3005)."}, "notes": ["The bands, and so the gap, were made self-consistent with spin–orbit coupling, with no atom moved.", "The remaining notes are on the crystal's structure and ground state.", "In a wide-gap oxide of Ti, V, Nb, Ta, Mo or W, the gap in r²SCAN is typically 0 to 15% below the measured edge of absorption, by our tests."], "structure": {"cell": {"a": 7.59}, "sites": [["Be", "16e", 0.3744, 0.3744, 0.3744], ["W", "4a", 0, 0, 0], ["O", "4c", 0.25, 0.25, 0.25], ["O", "24f", 0.2527, 0, 0]], "relaxed_in": "r²SCAN", "starting_structure": "a calculated one, made by putting other elements into a structure from the Materials Project or the Crystallography Open Database and relaxing it with the learned potential PET-OMat"}, "values": {"r²SCAN_gap_without_the_coupling_eV": 3.01, "r²SCAN_gap_with_the_coupling_eV": 2.95, "valence_top_at": "Γ", "conduction_bottom_at": "Γ", "valence_split_off_energy_eV": 0.011, "valence_spin_splitting_meV": 0, "conduction_spin_splitting_meV": 0}, "ground_state": {"method": "r²SCAN", "program": "dft", "energy_above_hull_meV_per_atom": 36, "magnetic_order": "none"}, "notes_on_the_results": {"notes": ["Without the coupling, the valence edge at Γ is a threefold level. With it, the edge there is fourfold, counting spins, and a twofold level lies 11 meV lower, which is the split-off energy.", "Without the coupling, the conduction edge isn't a threefold level that lies clear of the other bands, so it gets no split-off energy.", "Spins at the valence edge: the band's two branches lie within 1 meV of each other. At Γ the level is fourfold, or nearly, so no one linear coefficient describes it.", "Spins at the conduction edge: the band's two branches lie within 1 meV of each other. At Γ the level is fourfold, or nearly, so no one linear coefficient describes it."]}, "run_times": {"this_property": ["r²SCAN+SOC single point with band energies (12 atoms, 5×5×5 k-mesh, with a search for the band edges over many further k-points): 7 s on 16 vCPUs (AMD EPYC)."]}}